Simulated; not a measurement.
{"formula": "CaFeAl9", "space_group": "P6_3/mmc", "property": "optical response and colour of a metal", "method": {"name": "r²SCAN", "program": "dft", "known_error": "In our tests on 21 metals, its reflectance near 633 nm missed the measured one by 4 percentage points in the median, but by 19 to 28 in copper, TiN and AuAl₂, and in an earlier test by 38 in VN."}, "notes": ["The spectrum is that of independent particles, without local fields or spin–orbit coupling. The free electrons' damping isn't calculated, but taken as 0.1 eV. The transitions between bands are smeared by 0.1 eV, and their lifetimes, which would smooth peaks and dips, are left out.", "A reflectance is a flat surface's at normal incidence, and the colour is that of its mirror reflection in daylight. They and ε are means over polarisations. The film is free-standing and has that mean ε, and the sunlight is AM1.5G. The sphere is far smaller than the wavelength, and a value for a range is a mean over photon energy.", "The lowest plasmon is taken as the first energy at which ε₁ rises through zero with an ε₂ under 2, or under 5 if that zero is sharp. The strongest peak of energy loss can lie far higher. Over 8 eV ε₁ often grazes zero, so the plasmon can be many eV wide, and another zero could have counted. Its energy hasn't been tested against measurement.", "The remaining notes are on the crystal's structure and ground state.", "r²SCAN puts the magnetic metals Cr, Fe and Co too low in energy beside many of their compounds, so one that has been made can seem unstable, most of all where that element is among its competing phases."], "values": {"unscreened_plasma_energy_of_free_electrons_eV": 4.11, "least_unscreened_plasma_energy_over_polarisations_eV": 4.06, "polarisation_of_plasmon_and_onset": "none, as they are those of the mean ε", "lowest_plasmon_eV": 15.46, "interband_onset_eV": null, "reflectance_percent": {"450 nm": 67, "550 nm": 63, "633 nm": 63, "650 nm": 63}, "permittivity_at_633_nm": {"ε1": -3.9, "ε2": 32}, "interband_ε2": {"0.5 eV": 65, "0.75 eV": 37, "1 eV": 36, "1.25 eV": 47, "1.5 eV": 43, "2 eV": 31, "3 eV": 22, "5 eV": 5.9}, "plasmonic_quality_−ε1/ε2_at_633_nm": 0.12, "colour_CIELAB": {"L*": 84, "a*": 0, "b*": -3, "C*": 3}, "sunlight_absorbed_by_an_opaque_piece_percent": 35, "daylight_through_a_10_nm_film_percent": 13, "width_of_hyperbolic_range_eV": 0.0, "absorption_of_a_small_sphere_in_water_um2_per_um3": {"400 to 700 nm": 8.8, "700 to 1350 nm": 3.3}, "mean_interband_ε2_from_800_to_2500_nm": 42}, "structure": {"cell": {"a": 7.414, "c": 8.078}, "sites": [["Ca", "2b", 0, 0, 0.25], ["Fe", "2c", "1/3", "2/3", 0.25], ["Al", "6h", 0.5233, 0.0466, 0.25], ["Al", "12k", 0.2096, 0.4192, 0.0217]], "relaxed_in": "r²SCAN", "starting_structure": "a guess, made by putting other elements into another crystal's structure, and relaxing or resizing it with learned potentials"}, "ground_state": {"method": "r²SCAN", "program": "dft", "energy_above_hull_meV_per_atom": 15, "magnetic_order": "none"}, "notes_on_the_results": {"notes": ["The free electrons' plasma energy is 4.11 eV (4.1 across c and 4.2 along c). The mean ε₁ first rises through zero at 0.84 eV, but with an ε₂ of 40 that is too damped to count as a plasmon. The lowest zero that is sharp, or has little loss, is the plasmon at 15.46 eV.", "Up to 8 eV, the mean ε₂ of the transitions between bands has a local peak of 47 at 1.3 eV. It is already over 1 at 0.3 eV, the lowest energy that is looked at, so no onset is given. A clear window, in which it stays under 1 just above the plasmon, is looked for only where the plasmon lies under 5 eV.", "At 633 nm, by axis, ε is −8.9 + 34i across c and 6.0 + 26i along c. Depending on the polarisation, it reflects 67% across c and 55% along c, a contrast of 12 points.", "The absorption of a small sphere of it in water has no strong, clear peak between 0.5 and 5 eV, but rises to 57 μm² per μm³ by 5 eV. The sphere's plasmon needs ε₁ near −3.5 and a small ε₂.", "From 1.44 eV to 2.60 eV, ε₁ is negative for one polarisation and positive for another. But to count as hyperbolic it has to be larger in size than ε₂ in both, and no such range is 0.05 eV wide. Within that stretch it comes nearest at 2.25 eV, where ε is −9.3 + 31i across c and 8.9 + 30i along c."]}, "run_times": {"this_property": ["r²SCAN single point with independent-particle optics (22 atoms, 6×6×6 k-mesh, 133 empty bands, k·p interpolation between the k-points): 31 min on 4 vCPUs (AMD EPYC)."]}}